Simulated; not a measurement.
{"step": "Ti(N(CH3)2)3(Cp)* → Ti(N(CH3)2)2(Cp)* + N(CH3)2*", "covered_by": "N(CH3)2*, 6 in the cell, or 3.3 a nm²", "abbreviations": {"Cp": "cyclopentadienyl, C5H5"}, "face": "C54-TiSi₂(111)", "about": "Part of a network of reactions for the thermal atomic layer deposition of TiSi2 on itself. The slab was cut from the crystal at rev-vdW-DF2's lattice (a = 4.805, b = 8.267, c = 8.541 Å), and is 6.9 Å thick, with its lowest 42% of atoms held and Si outermost. In rev-vdW-DF2 it had the lowest surface energy of 26 endings of 9 low-index faces that aren't polar, each in its smallest cell, at chemical potentials midway between those of the film's equilibria with its two neighbouring solids. In rev-vdW-DF2's tests of this slab with Cl, CO and an adatom, a finer k-mesh than the energies' moved an energy of adsorption by up to 0.01 eV (1.1%), a wider cell (where the site was the same) by 0.006 eV (0.5%), and more held layers by 0.04 eV (3.5%), where the percentages are of those energies' mean size. The film is taken to be this form of the crystal, though it may grow in another, or be amorphous.", "method": "Plane-wave PAW DFT in our DFT code. rev-vdW-DF2 made the structures and vibrations, from starts that learned potentials proposed, and r²SCAN+rVV10, optB88-vdW and RPBE are single points on those structures. optB88-vdW is close kin to rev-vdW-DF2, so their agreement shows little. RPBE has no dispersion, so it binds large fragments too weakly, to the slab and to each other. A star marks what is adsorbed. Energies are electronic, with no zero-point energy unless they say so. PET-MAD ran with D3 dispersion. The slab is Ti32Si64, with its lowest 40 atoms held, in a cell of 1.82 nm² by 27.5 Å, with a dipole correction. Its k-mesh is 2×2 shifted for structures and 2×2 shifted for energies, which are extrapolated from a Gaussian smearing of 0.2 eV. Each energy had a search for lower electronic states. rev-vdW-DF2's also tested for a magnet, and the other methods have spin only where it found one. In a bond or a structure the slab's atoms are marked (s) and the layer's (l), and z is from the slab's highest atom under the layer alone. Atoms count as bonded within 1.22 times the sum of their covalent radii plus 0.1 Å, and hollows of different stacking aren't told apart. Wavenumbers are with the slab held still, so by the reduced mass the stretch of a bond to one of its atoms is too low, by up to about half where that atom is much the lighter. The layer is held still too, so the stretch of a heavy atom's bond to one of its light atoms can be several times too low. The layer's copies are spectators, and whatever the equation names is added to them. Every structure has that same count, which stay whole on the slab but are arranged anew, and its energy is taken against the layer alone, as its own search arranged it, which needn't be the lowest way. What is added can squeeze the spectators into the rest of a small cell, which can cost more than on a wide face at this coverage. Only a metal atom that is added, bare or in a complex, may bond to spectators, and not if one of its ligands is their like. Any other bond to one counts as another species, and so as another step. Whether such a layer would form, or last at a process's temperature, isn't tested here. Each reactant and product is at its lowest found, in a cell of its own with the whole layer. But Ti(N(CH3)2)3(Cp)* was sought by landing the free molecule, so a lower form may lie behind a barrier. A path may pass through such a form, and the values still count from the given one.", "the_layer_alone_in_rev-vdW-DF2": {"copies_by_their_bonds": {"N to 1 Si and 1 Ti": 5, "N to 1 Si": 1}}, "search": "The learned potential PET-MAD began 18 scans and 40 guesses with the bonds half made, tried tops in 96 further arrangements of the spectators, and refined the lowest. DFT tried 3 of its lowest paths, and a lower one may exist. Moves between sites, of the spectators too, are taken to be faster than the step.", "known_errors": ["Against 15 barriers of small molecules on Ru, Rh, Ir and NiAl, derived from measurements (three are those of functionals that match molecular beams, one of them RPBE), the mean absolute error was 0.41 eV (46% of the mean size) in rev-vdW-DF2, 0.50 (55%) in r²SCAN+rVV10, 0.35 (39%) in optB88-vdW and 0.16 (18%) in RPBE. On average rev-vdW-DF2 put the 7 from the gas 0.56 eV (77%) too low, the 5 splittings on the surface 0.29 eV (31%) too low and the 3 recombinations 0.28 eV (22%) too high. In rev-vdW-DF2, 29 differences between them of over 0.2 eV (0.87 on average) were 58% off, and 86% had the right sign. So rev-vdW-DF2 missed our pass mark (0.2 eV and 25%, with differences under 50% off and 85% right in sign). RPBE met it. Trends between faces are barely tested. No measured case had a halogen, a precursor or a large ligand, or was on Mo or a silicide.", "In all 26 whole reactions that were checked against tabulated enthalpies (of metal halides, carbonyls and RuO₄), all four methods put the way from the gaseous precursor to the film too far uphill, by a mean 1.6 to 1.9 eV a molecule (47% to 57% of the mean size). Their spread doesn't show this error, and how it's shared among the steps is unknown.", "That check is of clean faces. Among spectators only two values were checked, water's binding among O on Ru and CO's barrier to burning among O on Rh (with 0.44 of a layer, against the measured 0.5), and the mean absolute error was 0.18 eV (20% of the mean size) in rev-vdW-DF2, 0.33 (37%) in r²SCAN+rVV10, 0.18 (21%) in optB88-vdW and 0.27 (30%) in RPBE. These are too few for a pass.", "A lower arrangement may exist. A fragment that is no step's reactant has seldom had such a start.", "Of 161 random states and tops on covered faces, a search twice as long from another seed found one lower by over 0.1 eV for 29 (18%), by 1.12 eV at most, and only a higher one for 25. It found one for 1 of the 2 that had none.", "In 14 random cases with no spin in the narrower cells, VASP's r²SCAN+rVV10 gave the saddles' heights over their two ends within 0.008 eV of this program's on average (1.0% of their mean size), and 0.04 eV at worst."], "outcome": "The top is a saddle that was converged on DFT's forces, with a negative curvature along its mode. DFT relaxations from its two sides gave the structures before and after it. Those could stop at 0.05 eV/Å, so either may be a shelf and no true minimum.", "top_above_the_reactants_eV": {"covered": {"rev-vdW-DF2": 1.9, "r²SCAN+rVV10": 1.88, "optB88-vdW": 1.79, "RPBE": 2.5, "range": "0.71 eV, 35% of their mean size (0.11 eV without RPBE)"}, "clean": {"rev-vdW-DF2": 0.73, "r²SCAN+rVV10": 0.8, "optB88-vdW": 0.76, "RPBE": 0.64}}, "top_above_the_free_molecule_eV": {"covered": {"rev-vdW-DF2": 1.2, "r²SCAN+rVV10": 1.13, "optB88-vdW": 0.83, "RPBE": 2.95, "range": "2.12 eV, 139% of their mean size (0.37 eV without RPBE)", "signs": "agree"}, "clean": {"rev-vdW-DF2": -0.51, "r²SCAN+rVV10": -0.55, "optB88-vdW": -0.62, "RPBE": 1.12}}, "rise_of_the_top_from_the_clean_face_eV": {"rev-vdW-DF2": 1.71, "r²SCAN+rVV10": 1.68, "optB88-vdW": 1.45, "RPBE": 1.83, "range": "0.38 eV, 23% of their mean size (0.26 eV without RPBE)", "signs": "agree"}, "rates": {"about": "By transition-state theory, at kT/h over the highest in free energy of the top and the two sides, with no tunnelling, diffusion or count of equivalent paths. Where two fragments meet, a constant is per site, and is to be multiplied by both coverages. The adsorbate's atoms vibrate harmonically on a rigid slab, with imaginary modes and those under 50 cm⁻¹ raised to that, which understates the entropy of what is loosely bound. They leave out the layer's own vibrations and the entropy of its arrangements. The products apart have no energy here, so no rise to them is counted.", "°C": [200, 300, 400], "forward": {"rev-vdW-DF2_zero_point_change_to_the_top_eV": 0.01, "rev-vdW-DF2_prefactor_over_the_top_at_300_°C_per_s": "1.0e+11", "log10_rate_constant_per_s": {"rev-vdW-DF2": [-9.3, -5.8, -3.3], "r²SCAN+rVV10": [-9.1, -5.6, -3.2], "optB88-vdW": [-8.1, -4.8, -2.5], "RPBE": [-15.7, -11.1, -7.8], "range": [7.6, 6.3, 5.3], "range_without_RPBE": [1.2, 1.0, 0.8]}}, "from_the_gas": {"about": "Of an ideal gas that is trapped at every collision, and then either leaves or takes this step, on 15 sites a nm². It assumes a free way to where the path begins, which may be a ready hole in the layer, so the real chance may be orders of magnitude lower.", "collisions_per_site_and_s_at_10_Pa": [5200.0, 4700.0, 4300.0], "log10_chance_per_collision_if_the_way_in_is_free": {"rev-vdW-DF2": [-21.1, -18.6, -16.9], "r²SCAN+rVV10": [-20.2, -17.9, -16.3], "optB88-vdW": [-17.0, -15.3, -14.0], "RPBE": [-39.6, -33.9, -29.9], "range": [22.6, 18.6, 15.9], "range_without_RPBE": [4.1, 3.3, 2.9]}}}, "in_rev-vdW-DF2": {"apart": {"Ti(N(CH3)2)3(Cp)*": "it lies clear of the slab"}, "along_the_path": {"before": {"eV_against_the_top_on_the_structures_mesh": -1.7, "parting_Ti1–N15_Å": 1.94, "bonded": "it lies clear of the slab"}, "top": {"eV_against_the_top_on_the_structures_mesh": 0.0, "parting_Ti1–N15_Å": 3.07, "bonded": "N to 1 Si"}, "after": {"eV_against_the_top_on_the_structures_mesh": -0.58, "parting_Ti1–N15_Å": 4.72, "bonded": "N to 1 Si"}}, "at_the_top": {"bonds_to_the_slab_Å": {"N15–Si(s)": [1.89]}, "own_bonds_Å": {"Ti1–N6": 1.91, "C2–N6": 1.46, "N6–C7": 1.45, "C11–N15": 1.46, "N15–C16": 1.47, "Ti1–N24": 1.94, "C20–N24": 1.45, "N24–C25": 1.45, "Ti1–C29": 2.42, "Ti1–C31": 2.38, "C29–C31": 1.42, "Ti1–C33": 2.34, "C31–C33": 1.42, "Ti1–C35": 2.38, "C33–C35": 1.42, "Ti1–C37": 2.43, "C29–C37": 1.42, "C35–C37": 1.41}, "bader_charge_e": -0.51, "bader_charges_e": {"Ti1": 1.74, "C2": 0.3, "N6": -1.1, "C7": 0.35, "C11": 0.31, "N15": -1.34, "C16": 0.28, "C20": 0.34, "N24": -1.1, "C25": 0.34, "C29": -0.15, "C31": -0.14, "C33": -0.16, "C35": -0.12, "C37": -0.15}, "work_function_eV": {"the_layer_alone": 3.26, "with_it": 3.1}, "moment_of_the_cell_μB": 0.57, "wavenumbers_cm-1": "57i 43 45 49 73 84 88 97 111 119 130 136 146 154 166 187 200 207 225 234 243 244 257 269 272 275 299 316 329 348 354 373 381 473 544 557 598 600 767 769 787 831 833 867 878 905 919 946 1008 1010 1024 1026 1033 1042 1054 1057 1058 1075 1096 1106 1116 1126 1128 1135 1139 1200 1221 1224 1249 1357 1363 1372 1378 1379 1394 1398 1401 1404 1405 1423 1425 1427 1429 1430 1433 1434 1437 1439 1447 1448 1451 2805 2842 2849 2850 2864 2878 2878 2886 2891 2897 2932 2939 2970 2991 3011 3016 3034 3039 3124 3130 3139 3150 3185", "to_the_nearest_spectators_Å": ["H13–H(l) 2.09", "H30–H(l) 2.09", "H4–H(l) 2.10"], "structure_Å": "Ti1 0.00 0.00 4.60; C2 -0.65 1.91 2.63; H3 -1.69 2.19 2.37; H4 0.00 2.69 2.19; H5 -0.42 0.97 2.09; N6 -0.44 1.78 4.06; C7 -0.55 3.04 4.75; H8 -1.53 3.52 4.53; H9 -0.47 2.91 5.84; H10 0.23 3.76 4.42; C11 1.53 -2.46 2.36; H12 1.36 -2.73 3.42; H13 2.59 -2.18 2.23; H14 1.34 -3.37 1.76; N15 0.65 -1.37 1.93; C16 -0.73 -1.86 2.10; H17 -0.93 -2.11 3.16; H18 -0.91 -2.78 1.51; H19 -1.45 -1.10 1.77; C20 -1.95 -2.01 5.63; H21 -1.09 -2.66 5.39; H22 -2.14 -2.08 6.72; H23 -2.84 -2.45 5.12; N24 -1.74 -0.65 5.19; C25 -2.85 0.19 5.59; H26 -2.73 1.21 5.21; H27 -2.94 0.23 6.70; H28 -3.81 -0.22 5.21; C29 2.28 -0.65 5.05; H30 2.94 -0.98 4.25; C31 2.11 0.69 5.49; H32 2.59 1.57 5.06; C33 1.14 0.68 6.53; H34 0.78 1.54 7.08; C35 0.75 -0.67 6.76; H36 0.03 -1.01 7.49; C37 1.46 -1.49 5.85; H38 1.38 -2.57 5.76; Si(s) 1.07 -0.95 0.14; H(l) 3.39 -3.95 1.47; H(l) 4.60 -0.85 2.99; H(l) 2.02 2.87 2.74"}}, "notes": ["Ti(N(CH3)2)3(Cp)* is bound differently on the clean face (N to 1 Si), so the two faces' values are of unlike states.", "In RPBE the reactant lies above the free molecule at this structure, so barriers and rates from that state mean little there."], "run_times": ["a search for a fragment's layers with the learned potential PET-MAD (222 atoms): 10,465 s on 16 vCPUs (Intel Xeon).", "anneals by molecular dynamics, and relaxations with a learned potential, and not DFT (150 atoms): 163 s on one shared H100.", "relaxations with a learned potential, and not DFT (150 atoms): 2 s on one shared H100.", "rev-vdW-DF2 relaxation of a slab in our DFT code, 4 runs (150 atoms): 126 to 309 s each on 16 vCPUs (AMD EPYC, Intel Xeon).", "rev-vdW-DF2 single point on a slab in our DFT code, with a search for lower electronic states, 4 runs (150 to 188 atoms): 97 to 475 s each on 16 vCPUs (AMD EPYC, Intel Xeon).", "a search for a fragment's poses with the learned potential PET-MAD (134 atoms): 1,696 s on 16 vCPUs (AMD EPYC).", "a search for a step's saddles with the learned potential PET-MAD, 2 runs (134 to 188 atoms): 3,873 to 9,318 s each on 16 vCPUs (AMD EPYC, Intel Xeon).", "a search for a fragment's poses among spectators with the learned potential PET-MAD (188 atoms): 978 s on 16 vCPUs (AMD EPYC).", "rev-vdW-DF2 search for a saddle and its ends in our DFT code, with the learned potential PET-MAD choosing the steps (188 atoms): 3,851 s on 16 vCPUs (AMD EPYC).", "r²SCAN+rVV10 single point on a slab in our DFT code, with a search for lower electronic states, 2 runs (150 to 188 atoms): 278 to 341 s each on 16 vCPUs (AMD EPYC, Intel Xeon).", "optB88-vdW single point on a slab in our DFT code, with a search for lower electronic states, 2 runs (150 to 188 atoms): 41 to 294 s each on 16 vCPUs (AMD EPYC, Intel Xeon).", "RPBE single point on a slab in our DFT code, with a search for lower electronic states, 2 runs (150 to 188 atoms): 47 to 667 s each on 16 vCPUs (Intel Xeon).", "rev-vdW-DF2 force constants of an adsorbate by finite differences in our DFT code, 7 runs (188 atoms): 1,298 to 3,916 s each on 16 vCPUs (AMD EPYC, Intel Xeon)."]}